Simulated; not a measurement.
{"formula": "BaPdGa2Ge", "space_group": "I4mm", "property": "plasma frequency and Fermi velocity", "method": {"name": "r²SCAN", "program": "The DFT code and BoltzTraP2 26.3.1", "known_error": "In our tests on 28 metals, its plasma frequencies missed the measured ones by 13% in the median and were mostly too high, most of all in the magnets Fe and FeSn, at 1.7 and 2.6 times the measured."}, "notes": ["BoltzTraP2 interpolated the bands from 180 irreducible k-points. The sums over the Fermi surface are at 300 K, without spin–orbit coupling. The plasma frequency is Drude's, unscreened. All electrons are taken to have one mean free path λ, which isn't calculated. Correlations that make electrons heavier are left out."], "values": {"plasma_frequency_eV": 5.16, "rms_fermi_velocity_1e5_m_per_s": 7.37, "resistivity_times_mean_free_path_1e-16_ohm_m2": 14.1, "lowest_plasma_frequency_eV": 4.19, "highest_plasma_frequency_eV": 5.59, "resistivity_times_mean_free_path_along_best_axis_1e-16_ohm_m2": 12.0, "resistivity_times_mean_free_path_along_worst_axis_1e-16_ohm_m2": 22.0}, "structure": {"cell": {"a": 4.451, "c": 11.025}, "sites": [["Ba", "2a", 0, 0, 0], ["Pd", "2a", 0, 0, 0.3632], ["Ga", "4b", 0, 0.5, 0.2498], ["Ge", "2a", 0, 0, 0.6031]], "relaxed_in": "r²SCAN", "starting_structure": "a calculated one, made by putting other elements into a structure from the Materials Project or the Crystallography Open Database and relaxing it with the learned potential PET-OMat"}, "ground_state": {"method": "r²SCAN", "program": "dft", "energy_above_hull_meV_per_atom": 19, "magnetic_order": "none"}, "notes_on_the_results": {"notes": ["The plasma frequency is 5.59 eV in the ab plane and 4.19 along c, with a root mean square of 5.16. On their own k-mesh, these sums have 0.41 states per eV and atom at the Fermi level.", "The resistivity times λ is 12.0 × 10⁻¹⁶ Ω m² in the ab plane and 22.0 along c, with a harmonic mean of 14.1."]}, "run_times": {"this_property": ["r²SCAN single point with band energies, 3 runs (5 atoms, 400 k-points): from 15 s (bands at 89 k-points) to 63 s (bands at 320 k-points) on 4 vCPUs (AMD EPYC), summing to 1.8 min.", "BoltzTraP2, band interpolation and Boltzmann transport, 2 runs (5 atoms, 3 bands): 9 s (89 irreducible k-points) and 9 s (180 irreducible k-points) on 4 vCPUs (Intel Xeon).", "Together these used 8.2 vCPU-minutes."]}}